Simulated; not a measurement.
{"formula": "TlAg5F6", "space_group": "C2/m", "property": "band gap", "method": {"name": "HSE06, without phonons or spin–orbit coupling, but for the values that name the coupling", "program": "dft", "known_error": "In our tests on 80 compounds of Cu or Ag, HSE06 missed the measured gap by 0.35 eV on average, and was usually too narrow."}, "notes": ["HSE06's band edges were sought on its k-mesh, at points where the ground state's bands lie at or near their edges, and where its own levels pointed to a narrower gap. So a place that symmetry doesn't fix is usually taken from those bands, and is only rough.", "The change that spin–orbit coupling makes to the gap is from HSE06 made self-consistent with it.", "In our tests on five halides of Tl or Pb, HSE06's gap with the coupling was 0.4 to 1.0 eV narrower than the measured one.", "Coordinates of k are in the reciprocal axes of the conventional cell."], "values": {"band_gap_eV": 2.52, "gap_type": "indirect", "valence_top_at": "near k = (0.25, 1, 0.25)", "conduction_bottom_at": "zone-boundary point k = (0, 0, 0.5)", "least_direct_gap_eV": 2.93, "least_direct_gap_at": "zone-boundary point k = (0, 0, 0.5)", "band_gap_with_spin_orbit_eV": 2.46, "least_direct_gap_with_spin_orbit_eV": 2.85}, "structure": {"cell": {"a": 5.911, "b": 10.047, "c": 6.485, "beta": 107.58}, "sites": [["Tl", "2a", 0, 0, 0], ["Ag", "2d", 0, 0.5, 0.5], ["Ag", "4g", 0, 0.3164, 0], ["Ag", "4h", 0, 0.1438, 0.5], ["F", "4i", 0.2957, 0, 0.7707], ["F", "8j", 0.2302, 0.3186, 0.7255]], "relaxed_in": "r²SCAN", "starting_structure": "a calculated one from the Alexandria database"}, "ground_state": {"method": "r²SCAN", "program": "dft", "energy_above_hull_meV_per_atom": 33, "band_gap_eV": 1.49, "band_gap_with_spin_orbit_eV": 1.43, "magnetic_order": "none"}, "run_times": {"this_property": ["HSE06 single point with band energies, 2 runs (12 atoms): 13 s (3×3×3 k-mesh, bands at 2 k-points) and 25 s (100 k-points, bands at 6 k-points) on 16 vCPUs (Intel Xeon).", "HSE06+SOC single point with band energies (12 atoms, 3×3×3 k-mesh, bands at 2 k-points): 99 s on 16 vCPUs (Intel Xeon).", "Together these used 37 vCPU-minutes."]}}